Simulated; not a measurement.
{"formula": "CsBa2Zn2F9", "space_group": "R3m", "property": "band gap", "method": {"name": "HSE06, without phonons or spin–orbit coupling, but for the values that name the coupling", "program": "dft"}, "structure": {"cell": {"a": 5.901, "c": 21.1}, "sites": [["Cs", "3a", 0, 0, 0], ["Ba", "3a", 0, 0, 0.2162], ["Ba", "3a", 0, 0, 0.4242], ["Zn", "3a", 0, 0, 0.6111], ["Zn", "3a", 0, 0, 0.8245], ["F", "9b", 0.1592, 0.8408, 0.5455], ["F", "9b", 0.1615, 0.8385, 0.32], ["F", "9b", 0.1689, 0.8311, 0.7804]], "relaxed_in": "r²SCAN", "starting_structure": "a calculated one from the Materials Project"}, "values": {"band_gap_eV": 7.43, "gap_type": "direct", "valence_top_at": "Γ", "conduction_bottom_at": "Γ", "least_direct_gap_eV": 7.43, "band_gap_with_spin_orbit_eV": 7.42}, "ground_state": {"method": "r²SCAN", "program": "dft", "energy_above_hull_meV_per_atom": 15, "band_gap_eV": 5.81, "magnetic_order": "none"}, "notes_on_the_results": {"notes": ["The gap with spin–orbit coupling is HSE06's, less the 0.01 eV that the coupling takes from the gap in r²SCAN on this structure."], "on_the_method": {"known_error": "In our tests on 19 halides to which it gave over 6 eV, HSE06 was 2 eV narrower than the measured gap on average."}}, "run_times": {"this_property": ["HSE06 single point with band energies (14 atoms, 25 k-points, bands at 3 k-points): 8 s on 16 vCPUs (AMD EPYC).", "r²SCAN+SOC single point with band energies (14 atoms, 50 k-points, with a search for the band edges over many further k-points): 27 s on 16 vCPUs (AMD EPYC).", "Together these used 9.3 vCPU-minutes.", "Of these, the runs added for a study of the band edges with spin–orbit coupling (methods run: r²SCAN+SOC) used 7.2 vCPU-minutes.", "A calculation may also rest on runs that weren't added for it."]}}